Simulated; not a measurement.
{"property": "core-level binding energies and their shifts (XPS)", "surface": "zinc-blende ZnS(110), with one H₂S for each top Zn, a third of them split into SH and H", "species": "What this step leaves on the surface.", "step": "First ligand exchange, on zinc-blende ZnS(110), with one H₂S for each top Zn, a third of them split into SH and H: Si₂Cl₆ binds at S–H and loses Cl as HCl", "equation": "S–H* + Si₂Cl₆ → S–Si(SiCl₃)Cl₂* + HCl", "notation": "A star marks what is bound to the surface. SiCl₃ is trichlorosilyl.", "molecules": ["Si₂Cl₆, hexachlorodisilane (HCDS)", "HCl, hydrogen chloride"], "structure_from": "r²SCAN+rVV10 in our DFT code relaxed it, after a search with a learned potential. In that functional the step's energy is -0.23 eV, where a negative one is downhill. That doesn't show that the step occurs, and the product may have lower forms.", "series": ["Core levels after a step on several surfaces: Si₂Cl₆ binds at X–H and loses Cl as HCl, changing the surface"], "slab": "The slab was cut from the bulk crystal, with 5 atomic layers and a bare, relaxed back. The lowest 2 are held. The top's arrangement is the lowest in DFT of several that annealing with the learned potential PET-MAD-S proposed. Here its cell has 30 Zn, 36 S, 11 H, 2 Si and 5 Cl in all, on 1.22 nm², which makes 0.82 of the added species per nm². Its whole H₂S molecules would probably leave at the temperatures of deposition. The clean face is metastable, as a rearranged form of a slab of 78 atoms lies about 0.1 eV lower in r²SCAN+rVV10.", "definition": "A binding energy is the energy that takes one electron out of that atom's core shell, with the other electrons relaxed and the nuclei held, as in the main line of an X-ray photoelectron spectrum (XPS). It counts from the clean face's vacuum level, with the substrate's own lines held where they are on the clean face, as spectra are aligned in practice. A measured spectrum counts from the sample's Fermi level, and so lies several eV lower, so it's the distances between the lines here, the substrate's included, that compare with one. A shift is this line less the other, so that a positive one is a higher binding energy. Its initial-state part is the change in the depth of the shell's Kohn–Sham level without a hole, and its final-state part is the rest, which is negative where the hole is better screened. Satellites, multiplets and vibrations are left out.", "method": "Plane-wave PAW DFT in VASP 6.6.1, in r²SCAN, HSE06 and PBEsol, all on that one structure, with a cutoff of 450 eV, real-space projectors, Gaussian smearing of 0.05 eV, a shifted 2×2 mesh, and the Coulomb kernel cut off across the vacuum. The PAW files are Zn, S_GW, H, Si_GW and Cl_GW. Each energy is the difference of two self-consistent total energies, with and without the hole (ΔSCF). The hole is spherical and has no spin, and the rest of the core is frozen. The runs have no spin. The electron leaves the slab. Our own classical correction turns the thin slab, with a hole in every cell, into a thick solid with one hole. It treats the hole as a charge in a layered dielectric (after Komsa and Pasquarello, Phys. Rev. Lett. 110, 095505, 2013), whose permittivity is the slab's own answer to a field in r²SCAN. With a hole the bands' fillings are held, with few or no empty bands, so VASP's warnings of too few bands and of their order are expected. The energy is minimised until a step gains under 3 meV, or for at most 16 steps (twice, if those still gain over 30), in PBEsol from the ground state's orbitals, and then in each other functional from the last one's. That aims at the state which grows out of the ground state, though where the hole pulls an empty level down, electrons can drift into it. HSE06 took one point of that mesh, plus r²SCAN's change from there to the whole mesh. Charges are Bader's, from critic2, and count the hole's own. They're only a rough guide to a shift, since a hole makes its atom's basin swell, and the border between two atoms of one element moves easily. So a species' gain of Bader electrons overstates what the hole draws from the slab, most of all where its atom is bonded to the surface. A bond here is a distance within about 0.4 Å of the sum of two covalent radii. For H that is 0.3 Å, so a line's fragment may be named without an H that bridges to the surface.", "scale": "The calculation gives only differences, so each functional is made to match one measured line of each element, which no shift depends on: Si 2p3/2 at 107.1 eV in SiH4 gas (our estimate from the 107.3 eV that Ozaki et al., 2016 give for Si 2p, which we take for the doublet's centre); Cl 2p3/2 at 207.39 eV in HCl gas (as given by Beach, 1985); S 2p3/2 at 170.2 eV in H2S gas (as given by Jolly, 1980); Zn 2p3/2 at 1021.8 eV from the Fermi level in zinc (as given by the X-Ray Data Booklet), with HSE06 made to match r²SCAN on ZnMe2 gas instead. ", "known_errors": "Our lab check was on bare and ended faces of Si, Ge, diamond and SiC, small organic molecules on Si and Ge, and bare III–V faces. r²SCAN missed 31 measured shifts between two lines of one element in one sample by 0.12 eV on average, or 25% of their mean size (HSE06 by 0.12 eV and PBEsol by 0.14 eV), and by 0.6 at most, and had the right sign in 24 of the 25 of 0.2 eV or more. It missed 6 distances between lines of unlike elements by 0.17 eV on average, or 0.06% (HSE06 by 0.16 eV and PBEsol by 0.24 eV), and by 0.3 at most. In a change of those from one species or surface to another it missed by 0.23 eV, or 25% of the changes' mean size. That met our own marks. It had no case like this one, with such a species on this sort of substrate, so these values' errors may be larger. The scale of Zn is set in a metallic crystal, and carries over to other materials less well. On such scales r²SCAN's binding energies of gases were off from measurements by -0.1 to +0.1 eV for Sn, -1.2 to -0.3 eV for Ti, -1.1 to -0.3 eV for Cr, +0.3 to +0.4 eV for Fe and +0.2 to +0.9 eV for Co (at most 0.3%), and no other element was tested. A distance between such a line and another element's has that error too, and shifts between like compounds should be surer. On the molecules by which we chose the PAW files, r²SCAN's shifts differed on average from those of all-electron PySCF, whose whole core relaxes, by 0.18 eV for Si (7%; 6 molecules; 0.11 eV in the final-state part alone), 0.09 eV for Cl (3%; 7 molecules; 0.03 eV in the final-state part alone), 0.29 eV for S (6%; 6 molecules; 0.05 eV in the final-state part alone) and 0.14 eV for Zn (6%; 3 molecules; 0.29 eV in the final-state part alone). In tests on a few insulators and semiconductors, a line moved by 0.03 eV on average and 0.16 at most with the holes twice as far apart, at the same coverage (21 holes, in PBEsol); by 0.03 eV on average and 0.10 at most with a thicker slab (9 holes, in PBEsol); by 0.01 eV on average and 0.08 at most with a finer k-mesh (15 holes, in PBEsol); by 0.03 eV on average and 0.13 at most with a cutoff of 600 eV and exact projectors (9 holes, in r²SCAN). Between our thin slabs of one compound, the distance of the substrate's own lines from each other varies by up to about 0.4 eV (0.7 in SrTiO₃). No shift of a surface species from a free molecule was checked against measurements, and such a one also has the error of the face's vacuum level. The lines are for this coverage, and include the field of the species in the other cells. In three PBEsol tests outside metals, a quarter of the coverage moved a line by 0.14 to 0.37 eV, or 14 to 27% of the species' change to the vacuum level. A line also depends on its structure: bonds 0.02 Å shorter moved one molecule's Hf 4f by 0.22 eV.", "substrate": {"about": "Its own lines are of a hole on one atom near the clean slab's middle, which is only 6 Å under its outermost atoms, moved by their initial-state shifts to the mean of that element's atoms there.", "binding_energy_eV": {"Zn 2p3/2": {"r²SCAN": 1026.57, "HSE06": 1026.63, "PBEsol": 1026.46}, "S 2p3/2": {"r²SCAN": 166.37, "HSE06": 166.36, "PBEsol": 166.47}}, "electronic_permittivity_in_the_slab's_middle_in_r²SCAN": 5.4, "change_of_the_vacuum_level_from_the_clean_face's_in_r²SCAN_eV": 0.28}, "lines": [{"line": "Si 2p3/2", "atom": "Si1", "which_is": "Si in Cl5Si2, bonded to 2 Cl and Si, and to S of the surface", "atoms_like_it_with_itself": 1, "bond_lengths_ang": {"Cl": [2.05, 2.08], "Si": [2.33], "surface S": [2.06]}, "height_over_the_clean_face's_outermost_heavy_atom_ang": 1.5, "binding_energy_eV": {"r²SCAN": 106.97, "HSE06": 107.09, "PBEsol": 106.83}, "shifts": [{"from": "free Si2Cl6's Si bonded to 3 Cl and Si", "eV": {"r²SCAN": -2.22, "HSE06": -2.21, "PBEsol": -2.22}, "initial-state_part_in_r²SCAN_eV": -0.83, "final-state_part_in_r²SCAN_eV": -1.39}], "in_r²SCAN": {"bader_charge_without_and_with_the_hole_e": [2.27, 1.02], "species'_gain_of_bader_electrons_with_the_hole": 0.78, "correction_for_the_hole's_images_already_included_eV": 3.04}}, {"line": "Cl 2p3/2", "atom": "Cl2", "which_is": "Cl in Cl5Si2, bonded to Si", "atoms_like_it_with_itself": 5, "bond_lengths_ang": {"Si": [2.08]}, "hydrogen_bonds": ["accepted from S, 2.49 Å from the H"], "height_over_the_clean_face's_outermost_heavy_atom_ang": 1.8, "binding_energy_eV": {"r²SCAN": 204.79, "HSE06": 204.79, "PBEsol": 204.72}, "shifts": [{"from": "free Si2Cl6's Cl bonded to Si", "eV": {"r²SCAN": -1.66, "HSE06": -1.68, "PBEsol": -1.7}, "initial-state_part_in_r²SCAN_eV": -0.35, "final-state_part_in_r²SCAN_eV": -1.31}], "in_r²SCAN": {"bader_charge_without_and_with_the_hole_e": [-0.74, -0.01], "species'_gain_of_bader_electrons_with_the_hole": 0.19, "range_of_the_like_atoms'_initial-state_shifts_from_this_one_eV": [-0.16, 0.05], "correction_for_the_hole's_images_already_included_eV": 3.06}}, {"line": "Si 2p3/2", "atom": "Si3", "which_is": "Si in Cl5Si2, bonded to 3 Cl and Si", "atoms_like_it_with_itself": 1, "bond_lengths_ang": {"Cl": [2.03, 2.05, 2.05], "Si": [2.33]}, "height_over_the_clean_face's_outermost_heavy_atom_ang": 3.1, "binding_energy_eV": {"r²SCAN": 107.74, "HSE06": 107.86, "PBEsol": 107.56}, "shifts": [{"from": "free Si2Cl6's Si bonded to 3 Cl and Si", "eV": {"r²SCAN": -1.44, "HSE06": -1.44, "PBEsol": -1.49}, "initial-state_part_in_r²SCAN_eV": -0.4, "final-state_part_in_r²SCAN_eV": -1.04}], "in_r²SCAN": {"bader_charge_without_and_with_the_hole_e": [1.99, 1.35], "species'_gain_of_bader_electrons_with_the_hole": 0.18, "correction_for_the_hole's_images_already_included_eV": 3.26}}, {"line": "S 2p3/2", "atom": "S4", "which_is": "surface S bonded to Zn, and to Si of the species", "atoms_like_it_with_itself": 1, "bond_lengths_ang": {"Zn": [2.32], "species Si": [2.06]}, "hydrogen_bonds": ["accepted from S, 2.62 Å from the H", "accepted from S, 2.50 Å from the H"], "height_over_the_clean_face's_outermost_heavy_atom_ang": -0.2, "binding_energy_eV": {"r²SCAN": 166.53, "HSE06": 166.54, "PBEsol": 166.62}, "shifts": [{"from": "the substrate's own line", "eV": {"r²SCAN": 0.16, "HSE06": 0.18, "PBEsol": 0.15}, "initial-state_part_in_r²SCAN_eV": -0.24, "final-state_part_in_r²SCAN_eV": 0.4}], "in_r²SCAN": {"bader_charge_without_and_with_the_hole_e": [-1.2, -0.72], "correction_for_the_hole's_images_already_included_eV": 2.89}}], "agreement_of_the_functionals": {"shifts_whose_sign_they_agree_on": 4, "shifts_whose_sign_they_disagree_on": 0, "their_mean_span": "0.03 eV, or 2% of the shifts' mean size"}, "clean_face's_top_atoms'_binding_energies_in_r²SCAN_eV": ["S bonded to 2 H and Zn, 0.1 Å deep: 168.48", "S bonded to H and Zn, 0.0 Å deep: 166.49", "S bonded to H and 3 Zn, 2.2 Å deep: 167.68", "S bonded to 3 Zn, 1.9 Å deep: 166.10", "S bonded to 4 Zn, 3.8 Å deep: 166.49"], "structure": {"about": "In Å, with z along the outward normal. The atoms with lines are numbered, and the rest of the species and the slab's nearest atoms follow.", "cell_ang": [[11.391, 0.0, 0.0], [0.0, 10.739, 0.0], [0.0, 0.0, 25.0]], "atoms": ["Si1 0.00 0.00 0.00", "Cl2 1.66 -1.21 0.29", "Si3 0.06 1.70 1.59", "S4 0.04 1.05 -1.78", "Cl 0.01 1.05 3.52", "Cl 1.77 2.79 1.31", "Cl -1.54 2.93 1.27", "Cl -1.63 -1.20 0.35", "Zn -0.06 -0.45 -3.54", "H 3.04 0.38 -1.05", "H -2.46 1.12 -1.61", "H -1.58 2.92 -2.64", "H 1.97 -2.46 -2.62", "H 3.15 1.97 -2.25", "S -3.77 0.75 -1.56", "H 0.55 5.33 -0.76", "H -3.37 5.13 -0.78"]}, "run_times": ["the ground state of a slab in VASP, in PBEsol and then r²SCAN, with its answer to a field (84 atoms): 811 s on 16 vCPUs (AMD EPYC).", "the ground state of a slab in VASP, in PBEsol and then r²SCAN and then HSE06 (84 atoms): 2,794 s on 16 vCPUs (AMD EPYC).", "a core hole of a slab in VASP, in PBEsol and then r²SCAN, 4 runs (84 atoms): 417 to 568 s each on 16 vCPUs (AMD EPYC, Intel Xeon).", "a core hole of a slab in VASP, in PBEsol and then r²SCAN and then HSE06, 4 runs (84 atoms): 733 to 1,227 s each on 16 vCPUs (AMD EPYC, Intel Xeon)."]}